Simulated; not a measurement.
{"formula": "Sn3WO6", "space_group": "C2/c", "property": "Bader charges", "method": {"name": "r²SCAN+rVV10, with Bader's analysis of the density", "program": "our DFT code", "known_error": "In our tests on over 100 crystals, our DFT code's and VASP's mean charges of an element differed by 0.01 e in the median, and by about 0.3 e at most, in perchlorates, where our DFT code's match a calculation with all the electrons."}, "notes": ["Sites are numbered by element in the order of the structure's list, and are given only where an element's atoms differ by 0.05 e or more.", "A Bader charge is not an oxidation state: in a salt it's usually smaller, and in an alloy it also counts how the atoms share the space.", "Our own script averages the atoms' charges, and gives any maximum of the density on a bond between two like atoms of a non-metal or metalloid to those atoms.", "The values leave out spin–orbit coupling.", "The remaining notes are on the crystal's structure and ground state.", "The gap in r²SCAN+rVV10 is typically 20 to 30% too narrow, by our tests."], "structure": {"cell": {"a": 12.684, "b": 8.04, "c": 13.693, "beta": 111.49}, "sites": [["Sn", "8f", 0.0733, 0.1262, 0.1171], ["Sn", "8f", 0.1624, 0.4364, 0.3721], ["Sn", "8f", 0.1668, 0.1494, 0.8844], ["W", "8f", 0.0792, 0.3689, 0.5913], ["O", "8f", 0.0441, 0.1453, 0.5432], ["O", "8f", 0.0454, 0.4004, 0.0795], ["O", "8f", 0.0634, 0.3568, 0.8799], ["O", "8f", 0.1707, 0.3417, 0.722], ["O", "8f", 0.1869, 0.3926, 0.5307], ["O", "8f", 0.2101, 0.1407, 0.0596]], "relaxed_in": "r²SCAN+rVV10", "starting_structure": "a calculated one from the Materials Project"}, "values": {"mean_charges_e": {"Sn": 1.43, "W": 3.07, "O": -1.23}, "charges_of_unlike_sites_e": {"O1": -1.25, "O2": -1.26, "O3": -1.28, "O4": -1.08, "O5": -1.19, "O6": -1.31}, "mean_basin_volumes_Å3": {"Sn": 24.0, "W": 9.1, "O": 13.6}}, "ground_state": {"method": "r²SCAN+rVV10", "program": "our DFT code", "energy_above_hull_meV_per_atom": 35, "magnetic_order": "none"}, "run_times": {"this_property": ["Our DFT code, r²SCAN+rVV10 single point with Bader charges (40 atoms, 60 k-points): 20 s on 16 vCPUs (AMD EPYC)."]}}